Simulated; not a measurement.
{"formula": "TiMn2Rh3", "space_group": "Cmmm", "property": "electric field gradients and quadrupole couplings", "method": {"name": "r²SCAN", "program": "dft", "known_error": "In our tests on 74 crystals, none a known magnet or with a U, 83 quadrupole couplings lay typically 10% from the measured ones, but small ones can be far off, and in four salts with nearly degenerate d orbitals Fe's Mössbauer splittings were mostly 1.6 to 3 times too large."}, "notes": ["The gradients are for atoms at rest. Vzz is the tensor's principal value of largest size. A coupling is the size of eQVzz/h, for the isotope's tabulated quadrupole moment Q (Stone, IAEA, INDC(NDS)-0833, 2021). A site's number counts its element's sites in the structure's order.", "The gradients are those of the magnetic state, whose order, uneven filling of the orbitals or slight distortion can give a site a gradient or an asymmetry that the structure's symmetry forbids. Where it makes a site's atoms differ, the largest is given. An NQR line leaves out the hyperfine field of that order, which would split it.", "The remaining notes are on the crystal's structure and ground state.", "r²SCAN can give a metal moments that are too large, or that the real one lacks, and can choose the wrong order.", "r²SCAN's large moments on Mn made several metals' volumes over 5% too large in our tests."], "caution": "Some of these results are doubtful; see the notes after them.", "values": {"sites": {"Ti": {"Vzz_1e21_V_per_m2": 0.33, "asymmetry": 0.31, "isotope": "49Ti", "quadrupole_coupling_size_MHz": 1.97, "highest_NQR_line_MHz": 0.418}, "Mn1": {"Vzz_1e21_V_per_m2": 0.26, "asymmetry": 0.07, "Vzz_axis": "along b", "isotope": "55Mn", "quadrupole_coupling_size_MHz": 2.05, "highest_NQR_line_MHz": 0.614}, "Mn2": {"Vzz_1e21_V_per_m2": 0.65, "asymmetry": 0.8, "Vzz_axis": "along b", "isotope": "55Mn", "quadrupole_coupling_size_MHz": 5.21, "highest_NQR_line_MHz": 1.43}, "Mn3": {"Vzz_1e21_V_per_m2": -0.35, "asymmetry": 0.48, "Vzz_axis": "along b", "isotope": "55Mn", "quadrupole_coupling_size_MHz": 2.77, "highest_NQR_line_MHz": 0.798}, "Rh1": {"Vzz_1e21_V_per_m2": 4.21, "asymmetry": 0.18}, "Rh2": {"Vzz_1e21_V_per_m2": -2.62, "asymmetry": 0.16}}}, "structure": {"cell": {"a": 4.328, "b": 12.947, "c": 6.114}, "sites": [["Ti", "4i", 0, 0.3374, 0], ["Mn", "2a", 0, 0, 0], ["Mn", "2d", 0, 0, 0.5], ["Mn", "4j", 0, 0.3332, 0.5], ["Rh", "4l", 0, 0.5, 0.2478], ["Rh", "8n", 0, 0.169, 0.2426]], "relaxed_in": "r²SCAN", "starting_structure": "a guess, made by putting other elements into another crystal's structure, and relaxing or resizing it with learned potentials"}, "ground_state": {"method": "r²SCAN", "program": "dft", "energy_above_hull_meV_per_atom": 0, "magnetic_order": "ferromagnetic"}, "notes_on_the_results": {"notes": ["At Mn1, a coarser mesh of k-points changes the gradient by 10%.", "By Löwdin's projections, Mn1's d orbitals hold 5.50 electrons, and dxy + dx²−y² − (dxz + dyz)/2 − dz² is +0.02, with z along the axis of Vzz; Mn2's d orbitals hold 5.50 electrons, and dxy + dx²−y² − (dxz + dyz)/2 − dz² is 0.00, with z along the axis of Vzz; Mn3's d orbitals hold 5.50 electrons, and dxy + dx²−y² − (dxz + dyz)/2 − dz² is −0.01, with z along the axis of Vzz. These counts move charge from anions to cations, so they compare only between sites with like neighbours, and to about 0.03 electron. A positive imbalance makes Vzz more positive, but uneven p orbitals, which aren't counted, often outweigh it.", "At Ti, Rh1 and Rh2, a coarser mesh of k-points may change the gradient by up to a quarter, or by 0.04 × 10²¹ V/m² where it is small."]}, "run_times": {"this_property": ["r²SCAN single point with electric field gradients, 2 runs (12 atoms, spin-polarised): 43 s (540 k-points) and 92 s (1,050 k-points) on 16 vCPUs (Intel Xeon).", "r²SCAN single point (12 atoms, 540 k-points, spin-polarised): 50 s on 16 vCPUs (Intel Xeon).", "Together these used 49 vCPU-minutes."]}}